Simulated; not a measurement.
{"material": "amorphous Sb₂₃Se₅₈Te₁₉", "family": "infrared chalcogenide glasses", "design": {"base": "Se", "second": "Te", "second_percent": 19, "third": "Sb", "third_percent": 23, "fourth": null, "fourth_percent": 0}, "nominal_atomic_percent": {"Sb": 23.0, "Se": 58.0, "Te": 19.0}, "method": "One cell of this glass. A learned potential (a NEP) made a melt of about 100 atoms at 1400 K. The DFT code then cooled it on r²SCAN+rVV10's own forces, from 1200 to 300 K at 14 K/ps under 0.3 GPa, at Γ, with large-core PAW datasets, a cutoff of 300 eV, a smearing of 0.15 eV, steps of 10 fs and a loose convergence of the electrons. It then relaxed the atoms and the volume at 0 K, with its usual datasets. One cell's values scatter about the glass's. The load was chosen to bring six trial glasses near their measured densities when a learned potential cooled them. So fast a quench leaves more disorder than a real glass has, and the composition may really crystallise or unmix. The DFT code calculated the cells in r²SCAN+rVV10 at Γ, without spin. A cell counts as relaxed if no force is over 0.15 eV/Å. A learned potential proposes how the ions follow a strain or a field, and directions in which it slides are pinned. That can leave one cell's modulus a fifth too high. The moduli are Voigt's averages, an upper bound. Neighbours are counted within 0.4 Å of the sum of their covalent radii but not across four-membered rings, and their means are over the atoms. The mean bond length averages each kind of bond's median. The formation energy is from the elements' crystals, in the same build and at the same cutoff but on their own k-meshes, with no correction. The electrons' responses are plain r²SCAN's. ε∞ and the Born charges are by perturbation theory, on a shifted 2×2×2 mesh. The spectrum is the DFT code's, of independent electrons on a 2×2×2 mesh, with the empty bands raised by HSE06's shift. Tauc's line is fitted where α is 100,000 to 400,000 per cm. The index is at 1550 nm, from that spectrum alone. The index leaves out the defects' absorption, below the Tauc gap or under 0.25 eV in r²SCAN. From that cut up to the foot of the range of Tauc's fit, or to 0.2 eV above the cut if that is higher, ε₂ is capped by a curve of Tauc's form, (1 − cut/E)², which is scaled to meet the spectrum there, so that ε₂ falls to zero with no step. That shape is a choice. The cut, and the share of ε₂ that the cap keeps, are the whole glass's. A nearly gapless cell's index can be a fifth from the others'.", "check_against_measurements": "None of these values has been checked against measurements.", "atoms_in_the_cell": {"Sb": 22, "Se": 57, "Te": 19}, "density_g_per_cm3": 5.12, "youngs_modulus_gpa": null, "mean_coordination": 2.327, "mean_bond_length_angstrom": 2.61, "formation_energy_ev_per_atom": -0.054, "static_dielectric_constant": 20.94, "refractive_index": 3.447, "tauc_gap_ev": 1.099, "bulk_modulus_gpa": null, "shear_modulus_gpa": null, "electronic_dielectric_constant": 11.312, "hse06_gap_between_levels_at_gamma_ev": 1.095, "failures": [], "structure_relaxed_by_dft": {"cubic_cell_side_angstrom": 14.604, "positions_angstrom": {"Sb": [[9.032, 10.74, 9.484], [7.317, 0.935, 11.395], [13.207, 13.442, 9.161], [3.656, 5.77, 5.311], [2.162, 0.224, 0.014], [7.332, 2.325, 3.369], [9.315, 5.212, 7.435], [13.753, 9.536, 8.18], [11.164, 11.373, 3.828], [0.899, 11.465, 12.244], [13.591, 12.987, 0.926], [13.742, 7.224, 3.041], [11.821, 7.536, 13.166], [8.512, 9.322, 2.522], [6.132, 9.736, 12.935], [3.51, 8.664, 2.687], [7.934, 8.826, 6.315], [5.126, 13.086, 13.525], [10.269, 1.624, 5.855], [12.239, 0.952, 11.94], [3.116, 8.341, 11.421], [12.236, 4.368, 0.966]], "Se": [[6.435, 1.983, 13.651], [14.352, 11.42, 3.308], [3.379, 12.574, 3.451], [2.883, 5.827, 10.705], [10.023, 8.946, 7.869], [7.503, 13.82, 8.237], [5.752, 0.584, 2.185], [1.786, 13.524, 6.991], [4.341, 11.3, 11.781], [5.329, 4.559, 2.143], [4.941, 0.325, 10.303], [12.19, 1.728, 4.046], [12.518, 11.01, 9.959], [6.488, 10.16, 8.911], [8.53, 11.248, 4.225], [7.466, 13.113, 12.283], [1.917, 12.167, 14.578], [2.783, 2.18, 7.561], [2.091, 3.212, 2.39], [10.743, 10.207, 1.531], [7.077, 6.407, 7.068], [1.657, 3.412, 13.258], [6.832, 5.415, 0.535], [12.015, 9.029, 4.894], [12.288, 3.294, 10.627], [6.102, 2.472, 5.749], [11.33, 13.973, 1.875], [9.765, 3.429, 1.623], [11.291, 7.631, 10.583], [5.244, 9.605, 4.432], [14.302, 0.837, 0.495], [9.481, 4.025, 5.092], [13.338, 6.046, 7.737], [11.486, 4.944, 13.139], [6.804, 5.516, 11.681], [2.07, 14.376, 2.838], [10.065, 1.398, 13.364], [2.318, 11.229, 6.624], [1.994, 7.611, 4.557], [10.946, 14.347, 10.047], [3.533, 7.305, 7.364], [4.52, 7.789, 13.535], [1.601, 10.331, 8.689], [9.267, 12.497, 7.462], [1.793, 14.44, 11.723], [9.419, 7.69, 4.427], [11.531, 6.767, 1.692], [0.837, 8.833, 12.615], [4.686, 6.253, 9.187], [0.162, 6.134, 0.808], [8.754, 8.119, 11.133], [8.777, 0.268, 4.198], [4.534, 0.716, 5.837], [9.315, 8.313, 13.424], [12.369, 13.354, 6.698], [14.151, 10.093, 5.441], [8.699, 5.497, 1.923]], "Te": [[9.663, 13.748, 14.522], [8.88, 4.19, 11.086], [4.153, 2.644, 9.656], [1.365, 2.227, 11.15], [5.567, 12.24, 7.668], [13.025, 4.143, 4.447], [1.111, 3.572, 4.751], [2.643, 5.444, 1.238], [8.141, 3.005, 8.684], [5.959, 11.143, 0.79], [5.72, 13.565, 4.156], [14.464, 14.369, 5.531], [0.168, 9.452, 1.665], [13.982, 7.248, 9.929], [12.796, 11.941, 12.987], [12.941, 2.206, 8.364], [4.995, 3.832, 12.671], [5.687, 7.048, 3.58], [0.407, 4.015, 7.98]]}}, "notes_on_the_results": {"why_null": "Values of youngs_modulus_gpa, bulk_modulus_gpa and shear_modulus_gpa that aren't known to be sound are left out."}, "run_times": ["melt and quench on a learned NEP in LAMMPS, and an anneal on PET-MAD-S 1.6, of which only 4 hot melts are used here, 6 runs (98 to 102 atoms): 927 to 1,004 s each on 4 vCPUs (AMD EPYC).", "r²SCAN+rVV10 dynamics in the DFT code, for one of a quench's four stages, 16 runs (98 to 102 atoms): 187 to 276 s each on one H100.", "r²SCAN+rVV10 relaxation, 4 runs (98 to 102 atoms): 256 to 346 s each on 8 vCPUs (Intel Xeon).", "r²SCAN optical spectrum and HSE06 levels in the DFT code, 4 runs (98 to 102 atoms): 127 to 417 s each on 16 vCPUs (AMD EPYC, Intel Xeon).", "r²SCAN+rVV10 elastic constants in the DFT code, with the ions' moves proposed by the learned potential PET-MAD-S 1.6, 4 runs (98 to 102 atoms): 238 to 410 s each on 16 vCPUs (AMD EPYC, Intel Xeon).", "r²SCAN response to a field in the DFT code, 4 runs (98 to 102 atoms): 23 to 30 s each on one H100.", "r²SCAN+rVV10 force constants in the DFT code, along moves proposed by the learned potential PET-MAD-S 1.6, 4 runs (98 to 102 atoms): 159 to 229 s each on 16 vCPUs (AMD EPYC, Intel Xeon)."]}